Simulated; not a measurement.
{"formula": "BaSrRh2Sn2", "space_group": "P4mm", "property": "optical response and colour of a metal", "method": {"name": "r²SCAN", "program": "dft", "known_error": "In our tests on 21 metals, its reflectance near 633 nm missed the measured one by 4 percentage points in the median, but by 19 to 28 in copper, TiN and AuAl₂, and in an earlier test by 38 in VN."}, "notes": ["The spectrum is that of independent particles, without local fields or spin–orbit coupling. The free electrons' damping isn't calculated, but taken as 0.1 eV. The transitions between bands are smeared by 0.1 eV, and their lifetimes, which would smooth peaks and dips, are left out.", "A reflectance is a flat surface's at normal incidence, and the colour is that of its mirror reflection in daylight. They and ε are means over polarisations. The film is free-standing and has that mean ε, and the sunlight is AM1.5G. The sphere is far smaller than the wavelength, and a value for a range is a mean over photon energy.", "These are the figures of the magnetic order that is given, and can change much with that order. The plasma energy and colour can be far off if the moments are false.", "The lowest plasmon is taken as the first energy at which ε₁ rises through zero with an ε₂ under 2, or under 5 if that zero is sharp. The strongest peak of energy loss can lie far higher. Over 8 eV ε₁ often grazes zero, so the plasmon can be many eV wide, and another zero could have counted. Its energy hasn't been tested against measurement."], "caution": "The crystal's structure or ground state is in some doubt; see the notes after the results.", "structure": {"cell": {"a": 4.613, "c": 7.818}, "sites": [["Ba", "1a", 0, 0, 0], ["Sr", "1b", 0.5, 0.5, 0.3785], ["Rh", "2c", 0.5, 0, 0.6706], ["Sn", "1a", 0, 0, 0.4954], ["Sn", "1b", 0.5, 0.5, 0.8428]], "relaxed_in": "r²SCAN", "starting_structure": "a calculated one from the Open Quantum Materials Database"}, "values": {"unscreened_plasma_energy_of_free_electrons_eV": 3.07, "least_unscreened_plasma_energy_over_polarisations_eV": 2.56, "polarisation_of_plasmon_and_onset": "across c", "lowest_plasmon_eV": 11.25, "interband_onset_eV": null, "reflectance_percent": {"450 nm": 44, "550 nm": 41, "633 nm": 52, "650 nm": 53}, "permittivity_at_633_nm": {"ε1": -2.8, "ε2": 13}, "interband_ε2": {"0.5 eV": 22, "0.75 eV": 14, "1 eV": 10, "1.25 eV": 17, "1.5 eV": 23, "2 eV": 12, "3 eV": 7.3, "5 eV": 4.5}, "plasmonic_quality_−ε1/ε2_at_633_nm": 0.21, "colour_CIELAB": {"L*": 72, "a*": 8, "b*": 0, "C*": 8}, "sunlight_absorbed_by_an_opaque_piece_percent": 51, "daylight_through_a_10_nm_film_percent": 38, "width_of_hyperbolic_range_eV": 0.0, "absorption_of_a_small_sphere_in_water_um2_per_um3": {"400 to 700 nm": 22, "700 to 1350 nm": 6.1}, "mean_interband_ε2_from_800_to_2500_nm": 16}, "ground_state": {"method": "r²SCAN", "program": "dft", "energy_above_hull_meV_per_atom": 29, "magnetic_order": "ferromagnetic", "kind_of_order_is_decided_in_this_method": false}, "notes_on_the_results": {"notes": ["The free electrons' plasma energy is 3.07 eV (3.3 across c and 2.6 along c). The plasmon is given for light polarised across c, where the crystal conducts best. That polarisation's ε₁ first rises through zero at 0.94 eV, but with an ε₂ of 13 that is too damped to count as a plasmon. The lowest zero that is sharp, or has little loss, is the plasmon at 11.25 eV.", "Up to 8 eV, the mean ε₂ of the transitions between bands has a local peak of 23 at 1.5 eV. For light polarised across c, the ε₂ of the transitions between bands is already over 1 at 0.3 eV, the lowest energy that is looked at, so no onset is given. A clear window, in which it stays under 1 just above the plasmon, is looked for only where the plasmon lies under 5 eV.", "At 633 nm, depending on the polarisation, it reflects 51% across c and 55% along c, a contrast of 4 points.", "Between 0.5 and 5 eV, a small sphere of it in water absorbs with its most prominent peak at 4.44 eV, where its cross-section for each volume is 64 μm² per μm³ and ε is −1.9 + 6.8i for the polarisation that absorbs most. The sphere's plasmon needs ε₁ near −3.5 and a small ε₂.", "From 4.37 eV to 6.27 eV, ε₁ is negative for one polarisation and positive for another, and that is the widest of several such stretches. But to count as hyperbolic it has to be larger in size than ε₂ in both, and no such range is 0.05 eV wide. Within that stretch it comes nearest at 4.88 eV, where ε is 2.0 + 3.6i across c and −1.2 + 5.7i along c.", "The remaining notes are on the crystal's structure and ground state.", "The magnetic order is undecided, since the lowest states are too close to rank with confidence. DFT often gives a metal weak moments that the real one lacks, so this one's may not be real."]}, "run_times": {"this_property": ["r²SCAN single point with independent-particle optics (6 atoms, 512 k-points, 110 bands, k·p interpolation between the k-points, spin-polarised): 2.6 min on 4 vCPUs (AMD EPYC)."]}}